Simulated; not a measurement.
{"material": "amorphous SiO₂/largely crystalline HfO₂ with an oxide layer of 50% Cs and 50% Gd", "family": "dipole layers between amorphous silica and largely crystalline hafnia", "design": {"dopant": "Gd", "codopant": "Cs", "share": 50}, "added_cations_1e14_per_cm2": {"Cs": 3.63, "Gd": 3.63}, "method": "Learned potentials made this structure. NEP89 quenched the two films, and PET-MAD relaxed them, and then, with every mass set to 25 u, melted the middle of the stack at 5000 K, held it at 3200 K for 4.5 ps, cooled it to 1400 K in 9 ps and then to 100 K, and relaxed it. r²SCAN in VASP at 420 eV (PAW, Γ point, dipole correction) then relaxed it for up to 12 steps, towards 0.12 eV/Å. Atoms tagged 0 stayed where the potentials put them, and those tagged 2 moved as one body. A threshold shift is the vacuum step of a blank, which is the same stack with a layer of HfO₂, less this stack's. The learned potential is poor for open 4f shells, so it melted Y in place of Gd, and only the DFT relaxation tells the two apart. There Gd is trivalent, with its 4f electrons held in the core, so their levels are left out of the gap. Our DFT code has no PAW file of Eu, Gd or Yb with 4f in the core, so VASP calculated these cells. The undoped ones are our DFT code's.", "check_against_measurements": "This method missed its check: for six elements, differences between mean shifts were 0.32 V off, where 0.25 was allowed and predicting no change gives 0.44. That supports a large change's direction, and not its size. The other quantities are unchecked. No measured shift was compared for Cs. Measured with Gd alone, in other stacks: about −0.35 V from a cap of unknown dose, though +0.11 V without the gate's silicon overlayer (Caraveo-Frescas et al., Applied Physics Letters, 2012).", "limits": "There is no silicon channel, gate metal or fixed charge, and the layer was put at the interface by hand. The potentials have no explicit long-range electrostatics. PET-MAD's energies favour large dipoles more than r²SCAN's do, so it probably exaggerates differences between layers. The slab's free faces can set its gap. The melt's height is fixed by an assumed volume for each oxide, which the added thickness mostly repeats.", "note": "This is one small glass. Its step scatters from glass to glass by 0.6 to 1.2 V, depending on the layer, so only the mean of many is a prediction. A state's shares are of its weight inside VASP's PAW spheres, and another division would give other shares.", "zero_of_the_shifts": "The blank only adds HfO₂ to HfO₂, which should shift nothing, yet its vacuum step lies 0.26 ± 0.05 V from that of the stack with no layer, for an unknown cause. So the zero of these shifts is unsure by about that much, and those from the blank were mostly more negative than the measured ones.", "threshold_shift_of_all_cells_V": {"mean": -1.103, "standard_error": 0.09, "cells": 126, "mean_from_the_stack_with_no_layer": -0.842}, "r2SCAN": {"vacuum_step_hafnia_less_silica_eV": 0.137, "slab_gap_eV": 3.65, "highest_filled_state_shares": {"Si": 0.01, "O": 0.98, "Hf": 0.0, "Gd": 0.0, "Cs": 0.01}, "lowest_empty_state_shares": {"Si": 0.49, "O": 0.5, "Hf": 0.0, "Gd": 0.01, "Cs": 0.01}, "threshold_shift_V": -0.758, "largest_force_left_eV_per_angstrom": 0.355, "dopants": {"Cs": {"effective_coordination_number": 5.77, "oxygen_bond_angstrom": 3.186, "share_of_its_oxygens_on_Si": 0.78, "share_of_its_oxygens_on_Hf": 0.22}, "Gd": {"effective_coordination_number": 5.42, "oxygen_bond_angstrom": 2.29, "share_of_its_oxygens_on_Si": 0.44, "share_of_its_oxygens_on_Hf": 0.56}}, "Si_O_Si_bridges": 43, "oxygens_on_one_Si": 10, "O_O_bonds": 0}, "structure_from_the_learned_potentials": {"cell_angstrom": [10.5, 10.5, 30.0], "elements": "Si O O Si Si O O O O Si O O O Si O Si O Si O O O O Si O Si Si Si Si O O Si O O O Si Si Si Si O O O O Si O O O Si O O O O O O O O Si O O O O O O O O O Si O Si O Si O Si O O O Hf O O Hf O Hf Hf Hf O O Hf Hf O Hf O O O Hf O Hf O O O O O Hf Hf O O Hf O Hf O O O O O O Hf Hf O O Hf O O O O O Hf O Hf O O O Hf O Hf O O O Hf Hf O O Hf O O O O Gd O O O Cs Cs O Cs O O Cs Gd O O Gd Gd", "tags": "0111101011101010110111000111001100110100100001010011111111011110001000012122112121212112222112111121222122111121111221221211222222122112121121211111111111111111", "positions_angstrom": [[6.169, 8.598, 8.467], [1.036, 10.219, 11.241], [9.842, 3.074, 9.886], [10.062, 9.937, 10.715], [1.18, 7.304, 15.703], [3.147, 6.063, 6.708], [2.798, 5.486, 11.063], [7.966, 6.501, 5.964], [5.391, 7.951, 9.704], [7.799, 8.408, 11.98], [0.292, 8.924, 19.456], [3.481, 0.656, 8.127], [2.965, 3.541, 15.992], [1.668, 5.991, 7.398], [6.37, 9.131, 11.755], [1.436, 3.488, 6.098], [2.357, 9.65, 13.436], [3.757, 2.083, 10.816], [7.749, 8.847, 8.658], [7.364, 8.623, 19.311], [5.069, 1.38, 10.125], [1.143, 7.492, 11.485], [9.06, 3.06, 6.444], [9.16, 4.525, 7.089], [2.323, 1.757, 8.315], [10.402, 3.967, 11.142], [3.079, 5.006, 15.379], [1.581, 6.377, 10.448], [2.502, 4.258, 5.085], [5.231, 5.897, 5.308], [8.871, 7.913, 9.301], [9.366, 4.371, 12.301], [0.892, 1.212, 8.837], [1.892, 6.64, 8.878], [5.048, 8.145, 11.312], [2.303, 9.915, 15.017], [6.396, 6.218, 6.452], [2.51, 9.983, 11.887], [6.425, 4.864, 7.389], [9.197, 1.808, 7.478], [9.051, 9.482, 11.911], [5.918, 7.503, 7.307], [6.14, 3.351, 6.812], [2.119, 2.193, 6.763], [5.834, 2.175, 7.881], [2.9, 2.686, 9.534], [3.899, 4.96, 5.735], [3.65, 9.018, 11.264], [10.445, 3.09, 5.504], [4.702, 3.563, 6.063], [0.714, 10.238, 15.372], [1.314, 3.502, 11.892], [0.235, 5.409, 10.445], [4.005, 3.352, 11.818], [5.164, 6.826, 12.128], [2.727, 4.334, 12.195], [2.751, 4.842, 13.732], [9.225, 0.627, 9.965], [7.493, 2.953, 5.929], [4.393, 5.877, 15.68], [8.049, 7.5, 13.257], [10.18, 8.777, 9.58], [3.077, 0.997, 11.749], [9.209, 6.753, 8.295], [0.376, 6.528, 6.477], [5.028, 0.92, 8.546], [8.272, 7.348, 10.729], [9.854, 1.72, 8.96], [5.696, 10.062, 8.046], [9.309, 6.097, 6.847], [1.32, 4.409, 7.458], [0.289, 9.75, 16.9], [7.321, 10.102, 23.097], [0.38, 6.968, 14.395], [2.068, 2.367, 24.862], [5.572, 3.738, 23.387], [1.916, 5.929, 16.205], [0.528, 3.384, 19.186], [3.823, 6.322, 24.49], [7.199, 0.726, 18.947], [2.071, 3.737, 23.389], [5.578, 9.796, 19.288], [9.071, 8.988, 23.39], [7.348, 3.31, 19.445], [5.574, 5.177, 24.913], [7.33, 1.954, 20.845], [0.302, 7.323, 20.761], [7.32, 7.576, 22.906], [0.323, 6.324, 24.49], [0.318, 7.576, 22.905], [9.071, 7.618, 24.863], [5.489, 8.688, 21.111], [2.168, 9.895, 19.555], [5.573, 10.427, 24.912], [2.079, 4.746, 19.612], [9.221, 0.962, 20.572], [9.087, 6.226, 20.822], [9.128, 3.433, 21.281], [2.068, 7.617, 24.865], [3.93, 0.63, 19.036], [2.07, 8.988, 23.391], [7.323, 6.323, 24.489], [3.816, 7.576, 22.906], [5.517, 6.116, 21.042], [0.322, 1.074, 24.487], [0.321, 10.101, 23.099], [0.295, 2.305, 20.832], [3.846, 5.892, 19.018], [9.376, 10.272, 17.449], [2.118, 6.161, 21.07], [0.318, 2.325, 22.903], [0.295, 8.093, 16.818], [0.55, 6.02, 19.117], [7.306, 7.188, 20.752], [5.573, 4.619, 19.468], [9.071, 10.426, 24.913], [3.815, 2.325, 22.904], [7.211, 2.417, 17.531], [0.323, 4.852, 23.1], [2.072, 10.426, 24.914], [2.055, 3.507, 21.29], [5.569, 2.368, 24.858], [2.109, 8.707, 21.285], [3.845, 7.255, 20.842], [2.074, 5.175, 24.915], [3.822, 1.074, 24.488], [9.069, 2.368, 24.859], [3.822, 4.852, 23.1], [5.569, 7.618, 24.861], [9.072, 3.739, 23.387], [3.642, 3.308, 19.249], [7.322, 1.075, 24.486], [3.821, 10.101, 23.1], [1.955, 0.997, 20.735], [6.066, 1.572, 16.202], [5.571, 8.989, 23.389], [3.865, 2.002, 20.752], [7.317, 2.328, 22.903], [5.599, 0.885, 20.939], [8.931, 9.831, 19.421], [9.073, 5.177, 24.913], [9.03, 8.73, 21.268], [7.322, 4.854, 23.097], [3.622, 8.507, 19.223], [9.134, 4.747, 19.054], [5.502, 3.414, 21.199], [5.424, 8.961, 17.486], [2.526, 8.349, 15.637], [6.653, 4.99, 14.29], [6.414, 4.827, 10.443], [7.115, 5.887, 19.095], [6.261, 9.674, 14.841], [1.511, 10.401, 17.748], [5.634, 3.652, 17.654], [0.164, 2.796, 15.082], [9.956, 6.586, 12.577], [8.68, 3.604, 17.088], [3.36, 0.44, 15.563], [4.064, 1.991, 17.002], [4.056, 7.394, 17.237]]}, "structure_after_r2SCAN": {"cell_angstrom": [10.5, 10.5, 30.0], "elements": "Si O O Si Si O O O O Si O O O Si O Si O Si O O O O Si O Si Si Si Si O O Si O O O Si Si Si Si O O O O Si O O O Si O O O O O O O O Si O O O O O O O O O Si O Si O Si O Si O O O Hf O O Hf O Hf Hf Hf O O Hf Hf O Hf O O O Hf O Hf O O O O O Hf Hf O O Hf O Hf O O O O O O Hf Hf O O Hf O O O O O Hf O Hf O O O Hf O Hf O O O Hf Hf O O Hf O O O O Gd O O O Cs Cs O Cs O O Cs Gd O O Gd Gd", "tags": "0111101011101010110111000111001100110100100001010011111111011110001000012122112121212112222112111121222122111121111221221211222222122112121121211111111111111111", "positions_angstrom": [[6.169, 8.598, 8.467], [1.04, 10.253, 11.196], [9.864, 3.093, 9.834], [10.061, 9.949, 10.703], [1.172, 6.758, 15.67], [3.147, 6.063, 6.708], [2.786, 5.5, 11.131], [7.966, 6.501, 5.964], [5.379, 7.986, 9.714], [7.803, 8.462, 11.998], [0.222, 8.221, 19.592], [3.481, 0.656, 8.127], [3.027, 3.067, 15.919], [1.668, 5.991, 7.398], [6.382, 9.184, 11.74], [1.436, 3.488, 6.098], [2.16, 9.583, 13.427], [3.749, 2.044, 10.827], [7.749, 8.847, 8.658], [7.28, 7.928, 19.44], [5.053, 1.339, 10.133], [1.126, 7.513, 11.484], [9.06, 3.06, 6.444], [9.16, 4.525, 7.089], [2.323, 1.757, 8.315], [10.403, 3.96, 11.108], [3.202, 4.554, 15.38], [1.593, 6.39, 10.463], [2.502, 4.258, 5.085], [5.231, 5.897, 5.308], [8.866, 7.912, 9.305], [9.322, 4.341, 12.226], [0.892, 1.212, 8.837], [1.892, 6.64, 8.878], [5.05, 8.201, 11.318], [2.141, 9.486, 15.032], [6.396, 6.218, 6.452], [2.469, 9.978, 11.914], [6.425, 4.864, 7.389], [9.197, 1.808, 7.478], [9.067, 9.517, 11.915], [5.918, 7.503, 7.307], [6.14, 3.351, 6.812], [2.119, 2.193, 6.763], [5.834, 2.175, 7.881], [2.899, 2.67, 9.541], [3.899, 4.96, 5.735], [3.647, 9.063, 11.296], [10.445, 3.09, 5.504], [4.702, 3.563, 6.063], [0.571, 9.716, 15.501], [1.306, 3.484, 11.861], [0.256, 5.413, 10.442], [4.012, 3.33, 11.779], [5.131, 6.917, 12.185], [2.733, 4.281, 12.196], [2.828, 4.623, 13.766], [9.217, 0.642, 9.968], [7.493, 2.953, 5.929], [4.518, 5.384, 15.781], [8.059, 7.561, 13.282], [10.171, 8.789, 9.568], [3.063, 0.993, 11.809], [9.209, 6.753, 8.295], [0.376, 6.528, 6.477], [5.028, 0.92, 8.546], [8.262, 7.386, 10.744], [9.854, 1.72, 8.96], [5.696, 10.062, 8.046], [9.309, 6.097, 6.847], [1.32, 4.409, 7.458], [0.243, 9.128, 17.019], [7.236, 9.361, 23.215], [0.261, 6.296, 14.47], [1.982, 1.626, 24.981], [5.486, 2.997, 23.506], [2.026, 5.473, 16.224], [0.491, 2.658, 19.329], [3.738, 5.581, 24.608], [7.125, 0.018, 19.108], [1.986, 2.996, 23.508], [5.499, 9.108, 19.433], [8.985, 8.247, 23.508], [7.219, 2.591, 19.581], [5.488, 4.435, 25.032], [7.242, 1.23, 20.974], [0.231, 6.624, 20.892], [7.234, 6.835, 23.024], [0.238, 5.582, 24.608], [0.233, 6.834, 23.024], [8.986, 6.877, 24.981], [5.423, 7.968, 21.252], [2.094, 9.199, 19.712], [5.488, 9.686, 25.031], [2.005, 4.046, 19.772], [9.155, 0.268, 20.685], [9.002, 5.552, 20.964], [9.052, 2.723, 21.388], [1.983, 6.876, 24.983], [3.845, -0.063, 19.225], [1.985, 8.246, 23.51], [7.238, 5.582, 24.608], [3.73, 6.834, 23.025], [5.436, 5.407, 21.16], [0.236, 0.333, 24.606], [0.236, 9.36, 23.218], [0.229, 1.578, 20.97], [3.75, 5.213, 19.158], [9.334, 9.581, 17.626], [2.042, 5.452, 21.216], [0.232, 1.584, 23.022], [0.304, 7.48, 16.839], [0.482, 5.318, 19.268], [7.216, 6.502, 20.878], [5.487, 3.935, 19.608], [8.986, 9.685, 25.032], [3.729, 1.584, 23.022], [7.113, 1.727, 17.678], [0.238, 4.111, 23.219], [1.986, 9.684, 25.032], [1.985, 2.792, 21.422], [5.483, 1.627, 24.977], [2.021, 7.989, 21.414], [3.766, 6.544, 20.981], [1.989, 4.434, 25.033], [3.736, 0.333, 24.606], [8.983, 1.627, 24.977], [3.736, 4.11, 23.218], [5.484, 6.876, 24.98], [8.986, 2.998, 23.506], [3.569, 2.626, 19.372], [7.237, 0.333, 24.604], [3.735, 9.36, 23.218], [1.862, 0.292, 20.878], [5.917, 0.826, 16.451], [5.485, 8.248, 23.507], [3.787, 1.3, 20.885], [7.231, 1.586, 23.021], [5.522, 0.18, 21.085], [8.852, 9.126, 19.564], [8.987, 4.436, 25.032], [8.942, 8.029, 21.388], [7.237, 4.113, 23.216], [3.564, 7.838, 19.401], [9.064, 3.998, 19.287], [5.403, 2.702, 21.324], [5.344, 8.299, 17.622], [2.417, 7.87, 15.433], [7.456, 5.336, 15.698], [6.444, 4.805, 10.798], [7.034, 5.195, 19.22], [5.797, 9.049, 14.827], [1.5, 9.682, 17.878], [5.593, 3.047, 17.758], [0.165, 2.381, 15.026], [9.902, 6.539, 12.547], [8.581, 2.906, 17.206], [3.19, -0.044, 15.679], [3.944, 1.462, 17.13], [3.894, 6.797, 17.372]]}, "run_times": ["melt and quench of 2 cells with the learned potential PET-MAD, 64 runs (160 atoms): 2,176 to 5,678 s each on 4 vCPUs (AMD EPYC, Intel Xeon).", "r²SCAN relaxation in VASP, 126 runs (160 atoms): 1,190 to 7,216 s each on 16 vCPUs (AMD EPYC, Intel Xeon).", "HSE06 single point in VASP, 4 runs (160 atoms): 1,273 to 1,780 s each on 16 vCPUs (AMD EPYC, Intel Xeon)."]}